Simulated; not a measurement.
{"formula": "Y6ON5", "space_group": "C2/m", "property": "Bader charges", "method": {"name": "r²SCAN, with Bader's analysis of the density", "program": "our DFT code", "known_error": "In our tests on over 100 crystals, our DFT code's and VASP's mean charges of an element differed by 0.01 e in the median, and by about 0.3 e at most, in perchlorates, where our DFT code's match a calculation with all the electrons."}, "notes": ["A Bader charge is not an oxidation state: in a salt it's usually smaller, and in an alloy it also counts how the atoms share the space.", "Our own script averages the atoms' charges, and gives any maximum of the density on a bond between two like atoms of a non-metal or metalloid to those atoms.", "Electrons between the atoms, as in an electride, count as an atom's unless the density has a maximum there."], "structure": {"cell": {"a": 5.969, "b": 10.342, "c": 5.972, "beta": 109.47}, "sites": [["Y", "4i", 0.2538, 0, 0.7458], ["Y", "8j", 0.2469, 0.3309, 0.748], ["O", "2a", 0, 0, 0], ["N", "2d", 0, 0.5, 0.5], ["N", "4g", 0, 0.3331, 0], ["N", "4h", 0, 0.1669, 0.5]], "relaxed_in": "r²SCAN", "starting_structure": "a calculated one from the Alexandria database"}, "values": {"mean_charges_e": {"Y": 1.92, "O": -1.54, "N": -2.0}, "mean_basin_volumes_Å3": {"Y": 13.2, "O": 14.3, "N": 16.1}}, "ground_state": {"method": "r²SCAN", "program": "our DFT code", "energy_above_hull_meV_per_atom": 0, "magnetic_order": "none"}, "notes_on_the_results": {"notes": ["The remaining notes are on the crystal's structure and ground state.", "The ground state's Fermi level lies about 1.2 eV above a gap of about 0.8 eV, with 1 electron between them for every 12 atoms."]}, "run_times": {"this_property": ["Our DFT code, r²SCAN single point with Bader charges (12 atoms, 525 k-points): 11 s on 16 vCPUs (AMD EPYC)."]}}